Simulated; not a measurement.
{"property": "binding energies and charge levels of a defect pair", "host": "4H-SiC", "formula": "SiC", "space_group": "P6_3mc", "defect": "an interstitial H next to an interstitial H", "symbol": "H_i–H_i", "method": "The defects' values and the gaps are calculated by DFT, and not measured. The main ones are the hybrid HSE06's, with r²SCAN's beside them where those were obtained. The program is the DFT code, a plane-wave PAW code, at 420 eV, with one mean-value k-point in each supercell. In every functional the cell is held at r²SCAN's lattice, and the host's sites and the distances between them are r²SCAN's. At each charge r²SCAN relaxed many starts in the small cell (sites, bonds made or broken, spins and random moves), and the best of those in the main cell. HSE06 then relaxed the best few at the charges that might be stable, with further starts where a carrier might settle on one atom. In the main cell the lowest states' energies add r²SCAN's change from that k-point to a 2×2×2 mesh. Charged cells have Kumagai and Oba's correction (Phys. Rev. B 89, 195205), by our own code, with the static permittivity. Band edges are the perfect crystal's in the same functional, a hybrid's from a coarse mesh plus r²SCAN's change to a fine one, and they aren't shifted to the measured gap. As a check of the size, r²SCAN's lowest structures were relaxed again in the large cell. There is no spin–orbit coupling, dispersion term or vibrational energy. Each run's spin is collinear and fixed. Open shells with no net spin were tried only on dangling bonds in a covalent crystal, or where some moments had turned over by themselves. Holes on separate anions were mostly tried only with parallel spins, so their net spin is undecided.", "known_error": "Against 60 measured levels of pairs, most of them in Si and none a deep one in an oxide, this method's HSE06 missed by 0.09 eV on average and by at most 0.42, so close levels or spins may be in the wrong order, and 14 of the 60 came out metastable or at or beyond a band's edge. Against 18 measured binding energies HSE06 missed by 0.21 eV on average and by at most 0.74, nearly always binding too strongly. Other functionals' values weren't checked against measurements. Levels in wide-gap oxides and nitrides are probably less sure, since they move with the share of exact exchange. The large cell moved about 95% of r²SCAN's levels and bindings by 0.09 eV or less, though it tends to move a layered host's further. Searching 61 defects again, with three times the random moves, found a lower state in HSE06 for 5 of them, by 0.2 to 0.5 eV, and at 7 of 183 stable charges.", "definitions": "The two parts are nearest neighbours of their kinds of site, and an interstitial lies beside its partner or on an atom beside it. A binding energy is the separate parts' energy less the pair's, so it's positive where they attract. At a fixed charge the parts share it in the cheapest way that their counted states allow, which may leave a hole (h⁺) or an electron (e⁻) to the crystal. At a given Fermi level each has its own stable charge, and electrons come and go at that level. A neutral defect is the lowest of its neutral state and its charged ones with their carriers given to the crystal, at the band's edge or self-trapped. Each charge has the lowest sites, shape and spin that were found for it, so a level may join states on unlike sites. Levels are thermodynamic. Stable charges, structures and unlabelled values are HSE06's. A level at or just beyond an edge is of a localised state, and may lie inside the real gap, above all where HSE06's is too narrow. Another functional's values are for the same charges, from its own valence band, and may lie outside its own gap. They're left out where no such state was obtained in it, or its lowest isn't counted. A state isn't counted if a carrier has over 30% of its weight spread on the far half of the atoms, so shallow, hydrogen-like levels are missing, and such a donor or acceptor shows as charged across the gap. Nor is one in which the host breaks down at an extreme charge, by joining its anions with more holes than the parts bring or by further atoms leaving their sites, though most that have a milder charge's shape do count, as do most pairs with v_O at +2. Such states weren't searched in full. A state's energy is its cell's less the perfect cell's, with its electrons exchanged at the valence band's top and no reservoir for its atoms. Its nearest atoms are in Å from its middle. An atom's moment is the spin in its share of the cell, which can be a neighbour's dangling bond's. A small v is a vacancy.", "notes_with_values_in_HSE06_unless_they_name_another_method": [], "band_gap_eV": {"HSE06": 3.14, "r2SCAN": 2.6}, "binding_energies": {"at_fixed_charge": [{"reaction": "H_i(+1) + H_i(+1) → H_i–H_i(+2)", "binding_eV": {"HSE06": -0.24, "r2SCAN": -0.21, "r2SCAN_in_the_large_cell": -0.18}}, {"reaction": "H_i(-1) + H_i(+1) → H_i–H_i(0)", "binding_eV": {"HSE06": 1.76, "r2SCAN": 1.67, "r2SCAN_in_the_large_cell": 1.66}}, {"reaction": "H_i(-1) + H_i(-1) → H_i–H_i(-2)", "binding_eV": {"HSE06": -0.32, "r2SCAN": -0.32, "r2SCAN_in_the_large_cell": -0.3}}], "by_fermi_level_in_HSE06": [{"fermi_level": "the valence band's top", "reaction": "H_i(+1) + H_i(+1) → H_i–H_i(+2)", "binding_eV": {"HSE06": -0.24}}, {"fermi_level": "mid-gap", "reaction": "H_i(+1) + H_i(+1) + 2 e⁻ → H_i–H_i(0)", "binding_eV": {"HSE06": 1.36}}, {"fermi_level": "the conduction band's bottom", "reaction": "H_i(-1) + H_i(-1) → H_i–H_i(-2)", "binding_eV": {"HSE06": -0.32}}], "between_neutral_defects_in_HSE06": {"binding_eV": {"HSE06": 2.9}, "with_their_carriers_in_the_crystal": []}}, "stable_charges_in_HSE06": [2, 0, -2], "charge_transition_levels": [{"transition": "(+2/0)", "above_valence_band_eV": {"HSE06": 0.77, "r2SCAN": 0.4, "r2SCAN_in_the_large_cell": 0.42}, "below_conduction_band_in_HSE06_eV": 2.37}, {"transition": "(0/-2)", "above_valence_band_eV": {"HSE06": 2.81, "r2SCAN": 2.34, "r2SCAN_in_the_large_cell": 2.32}, "below_conduction_band_in_HSE06_eV": 0.33}], "levels_of_metastable_charges_between": [{"transition": "(-1/-2)", "above_valence_band_eV": {"HSE06": 1.57}, "below_conduction_band_in_HSE06_eV": 1.57}], "parts_alone": {"H_i": {"stable_charges_in_HSE06": [1, -1], "charge_transition_levels": [{"transition": "(+1/-1)", "above_valence_band_eV": {"HSE06": 1.77, "r2SCAN": 1.34, "r2SCAN_in_the_large_cell": 1.34}, "below_conduction_band_in_HSE06_eV": 1.37}], "levels_of_metastable_charges_between": [{"transition": "(+1/0)", "above_valence_band_eV": {"HSE06": 2.34, "r2SCAN": 1.88, "r2SCAN_in_the_large_cell": 1.88}, "below_conduction_band_in_HSE06_eV": 0.8}, {"transition": "(0/-1)", "above_valence_band_eV": {"HSE06": 1.2, "r2SCAN": 0.81, "r2SCAN_in_the_large_cell": 0.8}, "below_conduction_band_in_HSE06_eV": 1.94}]}}, "states": [{"method": "HSE06, with r²SCAN's change to the finer mesh in its energy", "charge": 2, "stable_for_fermi_levels_eV": [0.0, 0.77], "net_spin_μB": 0, "structure": "One H lies between the sites, with 1 C at 1.09 Å. One H lies between the sites, with 1 C at 1.12 Å. Those two atoms are 1.68 Å apart. Of the host's other atoms, these have drawn together: Si–Si from 3.08 to 2.56 Å, Si–Si from 3.08 to 2.52 Å, Si–Si from 3.08 to 2.52 Å and C–Si from 3.15 to 2.08 Å. Of the host's other atoms, these have drawn apart: C–Si from 1.89 to 3.01 Å.", "energy_eV": {"HSE06": -30.251}, "of_which_Kumagai_Oba_correction_eV": 0.723, "nearest_atoms": ["H -0.69 0.37 0.31", "H 0.69 -0.37 -0.31", "C -0.46 0.27 1.37", "C 1.12 -0.65 -1.30", "Si -0.52 0.30 -1.64", "Si 2.71 0.30 -0.70", "Si 1.09 -2.50 -0.70", "Si -2.02 1.17 1.88", "C -2.04 -0.66 -1.41", "C -0.45 2.09 -1.41", "Si -0.46 -1.55 1.85", "Si 1.11 1.17 1.85", "C 2.62 0.26 1.17", "C 1.09 -2.40 1.17"], "next_state_found": {"method": "HSE06, with r²SCAN's change to the finer mesh in its energy", "higher_by_eV": {"HSE06": 0.11}, "net_spin_μB": 0, "structure": "One H lies between the sites, with 1 C at 1.11 Å. One H lies between the sites, with 1 C at 1.10 Å. Those two atoms are 2.27 Å apart. Of the host's other atoms, these have drawn apart: Si–C from 1.89 to 2.60 Å."}}, {"method": "HSE06, with r²SCAN's change to the finer mesh in its energy", "charge": 0, "stable_for_fermi_levels_eV": [0.77, 2.81], "net_spin_μB": 0, "structure": "One H lies between the sites, with 1 H at 0.75 Å, 3 C at 1.96 to 1.98 Å and 6 Si at 2.13 to 2.29 Å. One H lies between the sites, with 1 H at 0.75 Å, 3 Si at 1.85 Å and 3 C at 2.06 to 2.07 Å. Those two atoms are 0.75 Å apart.", "energy_eV": {"HSE06": -28.713}, "of_which_Kumagai_Oba_correction_eV": 0, "nearest_atoms": ["H 0.00 0.01 0.37", "H 0.00 -0.01 -0.37", "Si 0.00 -1.81 -0.75", "Si 1.57 0.90 -0.75", "Si -1.57 0.90 -0.75", "C -1.56 0.90 1.17", "C 1.56 0.90 1.17", "C 0.00 -1.80 1.17", "C 1.56 -0.90 -1.38", "C -1.56 -0.90 -1.39", "C 0.00 1.80 -1.38", "Si 0.00 1.80 1.79", "Si -1.56 -0.90 1.79", "Si 1.56 -0.90 1.79"], "next_state_found": {"method": "HSE06, with r²SCAN's change to the finer mesh in its energy", "higher_by_eV": {"HSE06": 0.13}, "net_spin_μB": 0, "structure": "One H lies between the sites, with 1 Si at 1.46 Å. One H lies between the sites, with 1 C at 1.08 Å. Those two atoms are 3.20 Å apart. Of the host's other atoms, these have drawn apart: C–Si from 1.89 to 2.80 Å."}}, {"method": "HSE06, with r²SCAN's change to the finer mesh in its energy", "charge": -1, "stable_for_fermi_levels_eV": null, "net_spin_μB": 1, "structure": "One H lies between the sites, with 4 Si at 1.79 to 1.83 Å. One H lies between the sites, with 3 Si at 1.90 to 1.97 Å and 3 C at 2.00 to 2.12 Å. Those two atoms are 3.82 Å apart. Its largest moments, in μB, are 0.46 on H.", "energy_eV": {"HSE06": -24.656}, "of_which_Kumagai_Oba_correction_eV": 0.132}, {"method": "HSE06, with r²SCAN's change to the finer mesh in its energy", "charge": -2, "stable_for_fermi_levels_eV": [2.81, 3.14], "net_spin_μB": 0, "structure": "One H lies between the sites, with 4 Si at 1.77 to 1.83 Å. One H lies between the sites, with 3 Si at 1.75 to 1.78 Å. Those two atoms are 4.02 Å apart.", "energy_eV": {"HSE06": -23.084}, "of_which_Kumagai_Oba_correction_eV": 0.574, "nearest_atoms": ["H -0.77 1.34 1.29", "H 0.77 -1.34 -1.29", "Si 0.77 -2.99 -1.87", "Si 2.20 -0.50 -1.85", "Si -0.77 1.33 3.06", "Si -0.68 -0.50 -1.88", "Si -0.77 3.03 0.66", "Si 0.71 0.47 0.66", "Si -2.26 0.48 0.66", "C -0.79 -0.48 0.00", "C -0.77 3.16 2.55", "C 0.77 -3.13 0.03", "C 2.30 -0.43 0.04", "C 0.81 0.42 2.55", "C -2.36 0.42 2.55", "C 2.36 -2.25 -2.57", "C 0.80 2.24 -0.03", "C -2.35 2.24 -0.03", "C 0.76 0.50 -2.57", "C -0.82 -2.25 -2.58", "Si 2.30 -2.21 0.63", "Si -0.77 -2.23 0.62"], "next_state_found": {"method": "HSE06, with r²SCAN's change to the finer mesh in its energy", "higher_by_eV": {"HSE06": 0.08}, "net_spin_μB": 0, "structure": "One H lies between the sites, with 3 Si at 1.77 to 1.78 Å. One H lies between the sites, with 4 Si at 1.76 to 1.83 Å. Those two atoms are 2.57 Å apart."}}], "search": {"charges_tried": [-4, -3, -2, -1, 0, 1, 2, 3, 4], "r2SCAN_relaxations_in_the_small_cell": 436, "r2SCAN_relaxations_in_the_main_cell": 43, "HSE06_relaxations": 12}, "host_crystal": {"lattice": "relaxed in r²SCAN", "primitive_cell_Å": ["3.0775 0.0000 0.0000", "-1.5388 2.6652 0.0000", "0.0000 0.0000 10.0765"], "atoms_Å": ["Si 0.0000 0.0000 10.0762", "Si 0.0000 0.0000 5.0380", "Si 0.0000 1.7768 2.5194", "Si 1.5388 0.8884 7.5577", "C 0.0000 0.0000 1.8885", "C 0.0000 0.0000 6.9268", "C 0.0000 1.7768 4.4143", "C 1.5388 0.8884 9.4526"], "static_permittivity_in_r2SCAN_xx_yy_zz": [9.7, 9.7, 10.4], "supercells": {"small": {"atoms": 96, "nearest_image_Å": 10.7}, "main": {"atoms": 160, "nearest_image_Å": 12.3, "matrix": [[0, 4, 0], [2, -1, -1], [-5, -2, 0]], "k_point": [0.188, 0.145, 0.25]}, "large": {"atoms": 320, "nearest_image_Å": 15.9}}}, "run_times": ["search of many r²SCAN relaxations, four at a time, in the small cell, 11 runs (97 to 98 atoms): 328 to 1,070 s each on 16 vCPUs (AMD EPYC).", "r²SCAN relaxation, in the main cell, 44 runs: 28 to 189 s each on 8 vCPUs (AMD EPYC).", "HSE06 band edges, in the primitive cell (8 atoms): 8 s on 32 vCPUs (AMD EPYC).", "r²SCAN band edges, in the primitive cell, 2 runs (8 atoms): 6 to 10 s each on 32 vCPUs (AMD EPYC).", "HSE06 relaxation, in the main cell, 13 runs: 5 to 12 s each on one H100.", "r²SCAN single point, in the main cell on 2×2×2 k-points, 26 runs: 25 to 123 s each on 16 vCPUs (AMD EPYC).", "r²SCAN single point, in the main cell, 10 runs: 21 to 40 s each on 8 vCPUs (AMD EPYC).", "r²SCAN relaxation, in the large cell: 31 s on 32 vCPUs (AMD EPYC).", "r²SCAN relaxation, in the large cell, 3 runs: 4 to 5 s each on one H100."]}